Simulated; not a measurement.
{"formula": "Zn2SeS", "space_group": "P-4m2", "property": "electric field gradients and quadrupole couplings", "method": {"name": "r²SCAN", "program": "dft", "known_error": "In our tests on 74 crystals, 83 quadrupole couplings of various elements lay typically 10% from the measured ones, and within 25% four times in five, though small ones can be far off."}, "notes": ["The gradients are for atoms at rest. Vzz is the tensor's principal value of largest size. A coupling is the size of eQVzz/h, for the isotope's tabulated quadrupole moment Q (Stone, IAEA, INDC(NDS)-0833, 2021).", "The remaining notes are on the crystal's structure and ground state.", "The gap in r²SCAN is typically 20 to 30% too narrow, by our tests."], "caution": "Some of these results are doubtful; see the notes after them.", "values": {"sites": {"Zn": {"Vzz_1e21_V_per_m2": -0.46, "asymmetry": 0.81, "Vzz_axis": "at right angles to c", "isotope": "67Zn", "quadrupole_coupling_size_MHz": 1.34, "highest_NQR_line_MHz": 0.367}, "Se": {"Vzz_1e21_V_per_m2": 3.17, "asymmetry": 0.0}, "S": {"Vzz_1e21_V_per_m2": -1.47, "asymmetry": 0.0, "isotope": "33S", "quadrupole_coupling_size_MHz": 2.47, "highest_NQR_line_MHz": 1.23}}}, "structure": {"cell": {"a": 3.908, "c": 5.526}, "sites": [["Zn", "2g", 0, 0.5, 0.2629], ["Se", "1a", 0, 0, 0], ["S", "1c", 0.5, 0.5, 0.5]], "relaxed_in": "r²SCAN", "starting_structure": "a calculated one from the Materials Project"}, "ground_state": {"method": "r²SCAN", "program": "dft", "energy_above_hull_meV_per_atom": 10, "magnetic_order": "none"}, "notes_on_the_results": {"notes": ["Where the asymmetry is near 1, Vzz's sign and axis say little.", "The remaining notes are on the crystal's structure and ground state.", "Learned potentials relaxed some other structures of this formula and put them higher, and DFT didn't calculate them, so one may still be lower."]}, "run_times": {"this_property": ["r²SCAN single point with electric field gradients (4 atoms, 490 k-points): 3 s on 4 vCPUs (AMD EPYC)."]}}